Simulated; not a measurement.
{"formula": "Ba2IrO6", "space_group": "P6_3mc", "property": "magnetic moments under pressure", "method": {"name": "r²SCAN, from cells of slightly less and more volume with the shape and atoms relaxed, at 0 K", "program": "The DFT code (and the DFT code for the ground state's spin–orbit coupling)", "known_error": "In our tests of r²SCAN on three strongly magnetic metals, the net moment's fall with pressure was within 12% of the measured one in two of them, but three times too small in YFe₂, and in 29 crystals whose d ln m/d ln V was 1 or more, another meta-GGA found no magnetic order in half, and typically differed by a factor of two in the rest."}, "notes": ["The values leave out spin–orbit coupling.", "The remaining notes are on the crystal's structure and ground state.", "Without a U, r²SCAN can turn an insulating oxide or halide with moments into a metal.", "The magnetic orders were compared without spin–orbit coupling, which is strong on Ir, and can change which is lowest.", "r²SCAN can give a metal moments that are too large, or that the real one lacks, and can choose the wrong order."], "caution": "The crystal's structure or ground state is in some doubt; see the notes after the results.", "values": {"log_moment_slope_with_log_volume": null, "hydrostatic_bulk_modulus_GPa": 75.1}, "structure": {"cell": {"a": 5.732, "c": 9.283}, "sites": [["Ba", "2a", 0, 0, 0], ["Ba", "2b", "1/3", "2/3", 0.2349], ["Ir", "2b", "1/3", "2/3", 0.8495], ["O", "6c", 0.1762, 0.8238, 0.7397], ["O", "6c", 0.4856, 0.5144, 0.9686]], "relaxed_in": "r²SCAN", "starting_structure": "a calculated one from the Alexandria database"}, "ground_state": {"method": "r²SCAN", "program": "The DFT code, and the DFT code for spin–orbit coupling, in r²SCAN's locally collinear form", "energy_above_hull_meV_per_atom": 73, "magnetic_order": "ferromagnetic"}, "notes_on_the_results": {"notes": ["With 2% less and more volume (steps of 0.02 in ln V), and the shape and atoms relaxed, in the same magnetic order, the pressure changes by +1.58 and −1.42 GPa, which is a bulk modulus of 75.1 GPa. Each 1% of volume changes a by 0.28% and c by 0.43%.", "The remaining notes are on the crystal's structure and ground state.", "The Ir ions lie on a symmetry axis and, by a rough count from the net moment, may have their d level partly filled. Uniform strains that split it led to no clearly lower state, but no run started from a Jahn–Teller distortion that alternates from ion to ion. So r²SCAN could have missed a gap that needs such a distortion, or an order of the orbitals or charges.", "Spin–orbit coupling takes the ground state's density of states at the Fermi level from 0.38 to 0.47 per eV per atom. The states vary steeply with energy near the Fermi level, so their average can be far from the density at that level itself.", "With spin–orbit coupling, Ir's spin density can point many ways within each atom, and r²SCAN has no unique form for that. The run with it takes the locally collinear form, which follows the spin's direction at each point. The gap and Ir's spin can depend strongly on that choice, and on the code. The projected form, which is the DFT code's default and takes only the spin along one axis, tends to give narrower gaps, and the multicollinear form wider ones. None is known to be the most accurate."]}, "run_times": {"this_property": ["r²SCAN relaxation in a fixed cell, 5 runs (18 atoms, 486 k-points, spin-polarised): from 35 s (1 step) to 77 s (5 steps) on 16 vCPUs (AMD EPYC), summing to 4.8 min."]}}